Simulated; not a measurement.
{"series": "Core levels after adsorption of H2S and the thiols, RSH, on bare C54-TiSi₂(001)", "what_changes": "the group R", "about": "These values are gathered from the members' own records, and the series may have further members that aren't given here. A pair of members is compared in the methods that have both. The methods disagree on it if two put it in opposite orders, each by more than any stated margin, and it's otherwise too close to tell if one is within that margin. Signs are counted likewise. A percentage is null where the mean size is within the margin. Agreement between methods doesn't show that they're right.", "quantities": [{"quantity": "S 2p3/2 binding energy from the Fermi level, in eV", "methods_and_checks": ["Plane-wave PAW DFT in VASP 6.6.1, as the difference of total energies with and without a core hole, corrected on a surface for the hole's periodic images. Each functional takes the same structure, which r²SCAN+rVV10 in our DFT code relaxed, mostly from a learned potential's proposal. Each element's binding energies are tied to one measured line, so the functionals' agreement on their size shows little, and it's their changes between members that test them. The runs have a frozen core, and on our test molecules r²SCAN's 2p shifts of Al, Si, P and S were on average 6 to 7% larger than all-electron PySCF's, by up to 0.6 eV, and some metals' were off by as large a share or more. A small shift whose initial- and final-state parts nearly cancel can be off by a larger one. A member with unlike atoms of an element gives the sort that its note names. Unless the quantity names an element, that atom can be of another element from one member to the next, as the one that binds comes first. Outside metals each face has its own zero, its vacuum level, so a change of binding energy between faces includes that of their potentials, and spectra wouldn't show it as it stands. Members can differ in their site and coverage, and their own records have the known errors."], "members": [{"member": "H2S", "note": "2p3/2 of S in H2S, bonded to 2 H, and to Ti of the surface; its sort is unchecked against measurements", "r²SCAN": 164.34, "RPBE": 164.23, "PBEsol": 164.23}, {"member": "MeSH", "note": "2p3/2 of S in MeSH, bonded to H and C, and to Ti of the surface; its sort is unchecked against measurements", "r²SCAN": 164.07, "RPBE": 163.98, "PBEsol": 163.99}, {"member": "EtSH", "note": "2p3/2 of S in EtSH, bonded to H and C, and to Ti of the surface; its sort is unchecked against measurements", "r²SCAN": 163.95, "RPBE": 163.88, "PBEsol": 163.88}, {"member": "BuSH", "note": "2p3/2 of S in BuSH, bonded to H and C, and to Ti of the surface; its sort is unchecked against measurements", "r²SCAN": 163.97, "RPBE": 163.89, "PBEsol": 163.9}], "agreement": {"margin": 0.1, "all methods": {"on_each_member's_sign": {"agree": 4, "disagree": 0}, "on_each_pair's_order": {"agree": 3, "disagree": 0, "too_close_to_tell": 3}}, "RPBE against r²SCAN": {"on_each_member's_sign": {"agree": 4, "disagree": 0}, "on_each_pair's_order": {"agree": 3, "disagree": 0, "too_close_to_tell": 3}, "mean_difference": -0.0875, "mean_absolute_difference_as_percent_of_the_mean_size": 0.1, "mean_absolute_difference_in_changes_between_members_as_percent_of_their_mean_size": 10.2}, "PBEsol against r²SCAN": {"on_each_member's_sign": {"agree": 4, "disagree": 0}, "on_each_pair's_order": {"agree": 4, "disagree": 0, "too_close_to_tell": 2}, "mean_difference": -0.0825, "mean_absolute_difference_as_percent_of_the_mean_size": 0.1, "mean_absolute_difference_in_changes_between_members_as_percent_of_their_mean_size": 10.2}}}, {"quantity": "shift of the named atom's line from the free molecule's, in eV", "methods_and_checks": ["Plane-wave PAW DFT in VASP 6.6.1, as the difference of total energies with and without a core hole, corrected on a surface for the hole's periodic images. Each functional takes the same structure, which r²SCAN+rVV10 in our DFT code relaxed, mostly from a learned potential's proposal. Each element's binding energies are tied to one measured line, so the functionals' agreement on their size shows little, and it's their changes between members that test them. The runs have a frozen core, and on our test molecules r²SCAN's 2p shifts of Al, Si, P and S were on average 6 to 7% larger than all-electron PySCF's, by up to 0.6 eV, and some metals' were off by as large a share or more. A small shift whose initial- and final-state parts nearly cancel can be off by a larger one. A member with unlike atoms of an element gives the sort that its note names. Unless the quantity names an element, that atom can be of another element from one member to the next, as the one that binds comes first. Outside metals each face has its own zero, its vacuum level, so a change of binding energy between faces includes that of their potentials, and spectra wouldn't show it as it stands. Members can differ in their site and coverage, and their own records have the known errors."], "members": [{"member": "H2S", "note": "2p3/2 of S in H2S, bonded to 2 H, and to Ti of the surface; counted from free H2S's S bonded to 2 H; its sort is unchecked against measurements", "r²SCAN": -2.1, "RPBE": -2.31, "PBEsol": -2.13}, {"member": "MeSH", "note": "2p3/2 of S in MeSH, bonded to H and C, and to Ti of the surface; counted from free MeSH's S bonded to H and C; its sort is unchecked against measurements", "r²SCAN": -1.63, "RPBE": -1.81, "PBEsol": -1.67}, {"member": "EtSH", "note": "2p3/2 of S in EtSH, bonded to H and C, and to Ti of the surface; counted from free EtSH's S bonded to H and C; its sort is unchecked against measurements", "r²SCAN": -1.46, "RPBE": -1.62, "PBEsol": -1.5}, {"member": "BuSH", "note": "2p3/2 of S in BuSH, bonded to H and C, and to Ti of the surface; counted from free BuSH's S bonded to H and C; its sort is unchecked against measurements", "r²SCAN": -1.31, "RPBE": -1.46, "PBEsol": -1.34}], "agreement": {"margin": 0.1, "all methods": {"on_each_member's_sign": {"agree": 4, "disagree": 0}, "on_each_pair's_order": {"agree": 6, "disagree": 0}}, "RPBE against r²SCAN": {"on_each_member's_sign": {"agree": 4, "disagree": 0}, "on_each_pair's_order": {"agree": 6, "disagree": 0}, "mean_difference": -0.175, "mean_absolute_difference_as_percent_of_the_mean_size": 10.8, "mean_absolute_difference_in_changes_between_members_as_percent_of_their_mean_size": 7.9}, "PBEsol against r²SCAN": {"on_each_member's_sign": {"agree": 4, "disagree": 0}, "on_each_pair's_order": {"agree": 6, "disagree": 0}, "mean_difference": -0.035, "mean_absolute_difference_as_percent_of_the_mean_size": 2.2, "mean_absolute_difference_in_changes_between_members_as_percent_of_their_mean_size": 1.6}}}, {"quantity": "shift from the substrate's own line, of a surface atom that the species has changed, in eV", "methods_and_checks": ["Plane-wave PAW DFT in VASP 6.6.1, as the difference of total energies with and without a core hole, corrected on a surface for the hole's periodic images. Each functional takes the same structure, which r²SCAN+rVV10 in our DFT code relaxed, mostly from a learned potential's proposal. Each element's binding energies are tied to one measured line, so the functionals' agreement on their size shows little, and it's their changes between members that test them. The runs have a frozen core, and on our test molecules r²SCAN's 2p shifts of Al, Si, P and S were on average 6 to 7% larger than all-electron PySCF's, by up to 0.6 eV, and some metals' were off by as large a share or more. A small shift whose initial- and final-state parts nearly cancel can be off by a larger one. A member with unlike atoms of an element gives the sort that its note names. Unless the quantity names an element, that atom can be of another element from one member to the next, as the one that binds comes first. Outside metals each face has its own zero, its vacuum level, so a change of binding energy between faces includes that of their potentials, and spectra wouldn't show it as it stands. Members can differ in their site and coverage, and their own records have the known errors."], "members": [{"member": "H2S", "note": "2p3/2 of surface Ti bonded to 8 Si, and to S of the species; its sort is unchecked against measurements", "r²SCAN": 0.5, "RPBE": 0.46, "PBEsol": 0.46}, {"member": "MeSH", "note": "2p3/2 of surface Ti bonded to 8 Si, and to S of the species; its sort is unchecked against measurements", "r²SCAN": 0.51, "RPBE": 0.47, "PBEsol": 0.47}, {"member": "EtSH", "note": "2p3/2 of surface Ti bonded to 8 Si, and to S of the species; its sort is unchecked against measurements", "r²SCAN": 0.51, "RPBE": 0.47, "PBEsol": 0.47}, {"member": "BuSH", "note": "2p3/2 of surface Ti bonded to 8 Si, and to S of the species; its sort is unchecked against measurements", "r²SCAN": 0.51, "RPBE": 0.47, "PBEsol": 0.47}], "agreement": {"margin": 0.1, "all methods": {"on_each_member's_sign": {"agree": 4, "disagree": 0}, "on_each_pair's_order": {"agree": 0, "disagree": 0, "too_close_to_tell": 6}}, "RPBE against r²SCAN": {"on_each_member's_sign": {"agree": 4, "disagree": 0}, "on_each_pair's_order": {"agree": 0, "disagree": 0, "too_close_to_tell": 6}, "mean_difference": -0.04, "mean_absolute_difference_as_percent_of_the_mean_size": 7.9, "mean_absolute_difference_in_changes_between_members_as_percent_of_their_mean_size": null}, "PBEsol against r²SCAN": {"on_each_member's_sign": {"agree": 4, "disagree": 0}, "on_each_pair's_order": {"agree": 0, "disagree": 0, "too_close_to_tell": 6}, "mean_difference": -0.04, "mean_absolute_difference_as_percent_of_the_mean_size": 7.9, "mean_absolute_difference_in_changes_between_members_as_percent_of_their_mean_size": null}}}, {"quantity": "C 1s binding energy from the Fermi level, in eV", "methods_and_checks": ["Plane-wave PAW DFT in VASP 6.6.1, as the difference of total energies with and without a core hole, corrected on a surface for the hole's periodic images. Each functional takes the same structure, which r²SCAN+rVV10 in our DFT code relaxed, mostly from a learned potential's proposal. Each element's binding energies are tied to one measured line, so the functionals' agreement on their size shows little, and it's their changes between members that test them. The runs have a frozen core, and on our test molecules r²SCAN's 2p shifts of Al, Si, P and S were on average 6 to 7% larger than all-electron PySCF's, by up to 0.6 eV, and some metals' were off by as large a share or more. A small shift whose initial- and final-state parts nearly cancel can be off by a larger one. A member with unlike atoms of an element gives the sort that its note names. Unless the quantity names an element, that atom can be of another element from one member to the next, as the one that binds comes first. Outside metals each face has its own zero, its vacuum level, so a change of binding energy between faces includes that of their potentials, and spectra wouldn't show it as it stands. Members can differ in their site and coverage, and their own records have the known errors."], "members": [{"member": "MeSH", "note": "1s of C in MeSH, bonded to 3 H and S; its sort is unchecked against measurements", "r²SCAN": 285.69, "RPBE": 285.6, "PBEsol": 285.58}, {"member": "EtSH", "note": "1s of C in EtSH, bonded to 2 H, C and S; its sort is unchecked against measurements", "r²SCAN": 285.77, "RPBE": 285.69, "PBEsol": 285.69}, {"member": "BuSH", "note": "1s of C in BuSH, bonded to 2 H, C and S; its sort is unchecked against measurements", "r²SCAN": 285.75, "RPBE": 285.67, "PBEsol": 285.68}], "agreement": {"margin": 0.1, "all methods": {"on_each_member's_sign": {"agree": 3, "disagree": 0}, "on_each_pair's_order": {"agree": 0, "disagree": 0, "too_close_to_tell": 3}}, "RPBE against r²SCAN": {"on_each_member's_sign": {"agree": 3, "disagree": 0}, "on_each_pair's_order": {"agree": 0, "disagree": 0, "too_close_to_tell": 3}, "mean_difference": -0.0833, "mean_absolute_difference_as_percent_of_the_mean_size": 0.0, "mean_absolute_difference_in_changes_between_members_as_percent_of_their_mean_size": null}, "PBEsol against r²SCAN": {"on_each_member's_sign": {"agree": 3, "disagree": 0}, "on_each_pair's_order": {"agree": 0, "disagree": 0, "too_close_to_tell": 3}, "mean_difference": -0.0867, "mean_absolute_difference_as_percent_of_the_mean_size": 0.0, "mean_absolute_difference_in_changes_between_members_as_percent_of_their_mean_size": null}}}]}